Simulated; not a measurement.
{"formula": "TiNb14Sn", "space_group": "P4/mmm", "property": "Bader charges", "method": {"name": "r²SCAN, with Bader's analysis of the density", "program": "our DFT code", "known_error": "In our tests on over 100 crystals, our DFT code's and VASP's mean charges of an element differed by 0.01 e in the median, and by about 0.3 e at most, in perchlorates, where our DFT code's match a calculation with all the electrons."}, "notes": ["Sites are numbered by element in the order of the structure's list, and are given only where an element's atoms differ by 0.05 e or more.", "A Bader charge is not an oxidation state: in a salt it's usually smaller, and in an alloy it also counts how the atoms share the space.", "Our own script averages the atoms' charges, and gives any maximum of the density on a bond between two like atoms of a non-metal or metalloid to those atoms.", "Electrons between the atoms, as in an electride, count as an atom's unless the density has a maximum there.", "The values leave out spin–orbit coupling."], "structure": {"cell": {"a": 6.633, "c": 6.618}, "sites": [["Ti", "1a", 0, 0, 0], ["Nb", "1b", 0, 0, 0.5], ["Nb", "1d", 0.5, 0.5, 0.5], ["Nb", "2e", 0, 0.5, 0.5], ["Nb", "2f", 0, 0.5, 0], ["Nb", "8r", 0.2446, 0.2446, 0.2584], ["Sn", "1c", 0.5, 0.5, 0]], "relaxed_in": "r²SCAN", "starting_structure": "a calculated one from the Alexandria database"}, "values": {"mean_charges_e": {"Ti": 0.96, "Nb": 0.0, "Sn": -0.96}, "charges_of_unlike_sites_e": {"Nb1": -0.2, "Nb2": 0.05, "Nb3": 0.09, "Nb4": -0.02, "Nb5": 0.0}, "mean_basin_volumes_Å3": {"Ti": 12.0, "Nb": 18.3, "Sn": 23.3}}, "ground_state": {"method": "r²SCAN", "program": "our DFT code", "energy_above_hull_meV_per_atom": 43, "magnetic_order": "none"}, "run_times": {"this_property": ["Our DFT code, r²SCAN single point with Bader charges (16 atoms, 686 k-points): 26 s on 16 vCPUs (AMD EPYC)."]}}